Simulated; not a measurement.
{"material": "amorphous SiO₂/largely crystalline HfO₂ with an oxide layer of 50% C and 50% Y", "family": "dipole layers between amorphous silica and largely crystalline hafnia", "design": {"dopant": "Y", "codopant": "C", "share": 50}, "added_cations_1e14_per_cm2": {"C": 3.63, "Y": 3.63}, "method": "Learned potentials made this structure. NEP89 quenched the two films, and PET-MAD relaxed them, and then, with every mass set to 25 u, melted the middle of the stack at 5000 K, held it at 3200 K for 4.5 ps, cooled it to 1400 K in 9 ps and then to 100 K, and relaxed it. r²SCAN at 500 eV (PAW, Γ point, dipole correction) then relaxed it for up to 12 steps, towards 0.12 eV/Å. Atoms tagged 0 stayed where the potentials put them, and those tagged 2 moved as one body. The undoped stacks' and crystalline oxides' values were calculated beforehand in the DFT code, with the same PAW files. A threshold shift is the vacuum step of a blank, which is the same stack with a layer of HfO₂, less this stack's. In trials with C alone, no chain of bonds joined the silica to the hafnia in 12 of 16 cells. The shift of such a cell is that of two separate faces with the oxide between them, and not of a bonded gate stack. About half of the carbon was free CO₂.", "check_against_measurements": "This method missed its check: for six elements, differences between mean shifts were 0.32 V off, where 0.25 was allowed and predicting no change gives 0.44. That supports a large change's direction, and not its size. The other quantities are unchecked. No measured shift was compared for C. Measured with Y alone, in other stacks: −0.14 V for 0.1 nm of its oxide, and −0.22 V for 0.7 nm (Zheng et al., IEEE Transactions on Electron Devices, 2022).", "limits": "There is no silicon channel, gate metal or fixed charge, and the layer was put at the interface by hand. The potentials have no explicit long-range electrostatics. PET-MAD's energies favour large dipoles more than r²SCAN's do, so it probably exaggerates differences between layers. The slab's free faces can set its gap. The melt's height is fixed by an assumed volume for each oxide, which the added thickness mostly repeats.", "note": "This is one small glass. Its step scatters from glass to glass by 0.6 to 1.2 V, depending on the layer, so only the mean of many is a prediction. A state's shares are as the DFT code divides it among the atoms, and another division would give other shares.", "zero_of_the_shifts": "The blank only adds HfO₂ to HfO₂, which should shift nothing, yet its vacuum step lies 0.26 ± 0.05 V from that of the stack with no layer, for an unknown cause. So the zero of these shifts is unsure by about that much, and those from the blank were mostly more negative than the measured ones.", "threshold_shift_of_all_cells_V": {"mean": -0.481, "standard_error": 0.088, "cells": 124, "mean_from_the_stack_with_no_layer": -0.215}, "r2SCAN": {"vacuum_step_hafnia_less_silica_eV": 0.119, "slab_gap_eV": 3.532, "highest_filled_state_shares": {"Si": 0.0, "O": 0.95, "Hf": 0.05, "C": 0.0, "Y": 0.0}, "lowest_empty_state_shares": {"Si": 0.32, "O": 0.67, "Hf": 0.0, "C": 0.0, "Y": 0.02}, "threshold_shift_V": -2.141, "largest_force_left_eV_per_angstrom": 1.382, "dopants": {"C": {"effective_coordination_number": 2.74, "oxygen_bond_angstrom": 1.251, "share_of_its_oxygens_on_Si": 0.0, "share_of_its_oxygens_on_Hf": 0.64}, "Y": {"effective_coordination_number": 4.58, "oxygen_bond_angstrom": 2.227, "share_of_its_oxygens_on_Si": 0.78, "share_of_its_oxygens_on_Hf": 0.17}}, "Si_O_Si_bridges": 41, "oxygens_on_one_Si": 14, "O_O_bonds": 0}, "structure_from_the_learned_potentials": {"cell_angstrom": [10.5, 10.5, 30.0], "elements": "Si O Si O Si O Si Si O O O Si O Si O O O Si O O O O Si O Si O O O O Si O O O O O O Si Si Si Si Si O O O O O Si O O O O O O O O O Si O O O Si Si O O O Si O Si O O Si Si O O Hf Hf O O Hf O Hf O O O O Hf Hf O Hf O Hf O O Hf O O O O O Hf O Hf O O O O Hf O O O O Hf O O Hf O O Hf Hf O O Hf O Hf Hf O Hf O O O Hf O O O Hf O O O O O O Hf Hf O C Y Y O O O O O O Y C Y O O O C O O O C O O", "tags": "0101000011111101111111011001100100101110100001111000001000010100110100101212211221211221122211122111212111112212111122111222121212212212221212221111111111111111111111", "positions_angstrom": [[3.743, 9.258, 7.368], [5.232, 3.877, 10.885], [0.996, 9.025, 6.526], [4.095, 1.412, 10.879], [5.669, 6.847, 7.534], [3.729, 0.395, 7.581], [1.188, 6.043, 6.207], [9.689, 3.949, 5.976], [8.386, 9.388, 12.643], [3.936, 6.75, 11.244], [10.214, 3.675, 14.357], [8.645, 0.343, 9.105], [1.472, 7.272, 10.186], [1.346, 4.044, 10.998], [6.398, 7.084, 8.959], [9.357, 6.929, 13.327], [3.353, 2.642, 13.064], [6.145, 6.357, 14.366], [0.196, 4.523, 9.981], [9.094, 0.451, 10.653], [4.743, 7.123, 14.645], [0.535, 3.066, 12.041], [3.985, 4.706, 6.328], [9.122, 1.481, 13.073], [4.01, 1.275, 12.515], [5.349, 4.508, 5.402], [6.988, 3.467, 7.236], [8.272, 3.809, 12.543], [3.032, 10.47, 12.82], [10.188, 5.199, 8.641], [9.614, 4.097, 7.603], [0.367, 10.131, 12.64], [8.946, 6.193, 8.926], [3.477, 3.138, 6.567], [1.808, 5.33, 11.923], [4.702, 2.614, 8.648], [2.223, 2.927, 17.477], [8.245, 7.764, 12.597], [4.187, 2.87, 10.18], [4.295, 1.884, 7.264], [9.622, 3.068, 12.964], [2.595, 9.152, 6.219], [4.532, 5.652, 7.579], [8.241, 4.316, 5.27], [0.747, 9.041, 8.137], [2.622, 3.469, 10.199], [2.371, 6.808, 11.484], [8.366, 9.107, 8.916], [7.927, 7.372, 10.977], [8.18, 1.117, 6.232], [0.695, 7.567, 5.86], [9.844, 1.242, 8.241], [0.072, 10.287, 6.038], [0.232, 5.026, 5.389], [1.751, 9.768, 10.567], [2.716, 5.594, 5.803], [6.854, 4.629, 6.085], [5.634, 1.477, 6.452], [7.288, 1.22, 8.643], [8.776, 10.474, 15.942], [9.772, 1.103, 6.59], [9.37, 0.108, 12.239], [5.046, 8.304, 7.031], [3.22, 8.6, 8.761], [2.909, 2.93, 16.044], [8.021, 7.523, 9.353], [6.85, 6.189, 6.594], [1.743, 8.67, 9.387], [0.929, 5.877, 7.818], [10.278, 2.436, 5.792], [1.827, 9.628, 12.189], [7.044, 1.832, 7.147], [3.235, 6.885, 16.924], [2.989, 3.158, 22.717], [5.069, 1.542, 19.05], [1.74, 6.65, 24.304], [5.844, 4.905, 24.727], [7.466, 7.082, 18.47], [3.099, 9.948, 20.534], [0.594, 4.901, 24.73], [1.741, 3.152, 24.303], [9.226, 10.189, 19.06], [8.238, 3.152, 22.718], [10.343, 7.723, 16.099], [4.245, 10.324, 18.97], [9.652, 8.4, 23.199], [6.99, 3.153, 24.304], [7.288, 6.002, 15.473], [2.802, 3.416, 20.635], [0.596, 8.401, 24.724], [4.403, 8.404, 23.199], [5.518, 10.154, 22.914], [4.223, 4.846, 21.112], [7.215, 5.395, 17.623], [9.223, 3.027, 18.976], [0.596, 1.403, 24.726], [8.238, 6.656, 22.717], [6.775, 1.424, 20.173], [6.994, 8.49, 20.637], [2.827, 7.291, 14.986], [3.037, 4.906, 24.676], [8.085, 6.822, 20.339], [0.266, 6.649, 22.914], [1.677, 5.788, 14.746], [1.824, 5.257, 20.203], [9.165, 5.099, 17.305], [7.958, 10.171, 20.646], [9.428, 4.773, 21.044], [0.268, 3.153, 22.913], [2.987, 10.152, 22.716], [4.288, 6.584, 18.834], [9.653, 4.901, 23.2], [1.205, 10.481, 20.086], [9.988, 6.742, 19.329], [10.497, 1.378, 19.235], [9.478, 8.531, 21.094], [8.288, 1.406, 24.675], [1.739, 10.151, 24.301], [0.186, 8.651, 19.451], [3.939, 1.513, 20.953], [2.0, 8.132, 20.067], [9.653, 1.403, 23.2], [5.845, 1.403, 24.729], [6.989, 6.654, 24.302], [8.08, 3.233, 20.579], [3.038, 8.403, 24.674], [3.277, 6.622, 20.581], [3.037, 1.404, 24.669], [4.229, 8.385, 21.157], [8.284, 4.904, 24.672], [4.403, 4.904, 23.2], [9.287, 1.42, 21.1], [8.288, 8.403, 24.676], [8.237, 10.154, 22.718], [0.025, 4.746, 19.1], [5.517, 3.153, 22.915], [2.988, 6.653, 22.717], [5.846, 8.406, 24.726], [7.206, 4.913, 19.792], [0.264, 10.152, 22.914], [0.984, 2.891, 20.163], [4.405, 1.403, 23.198], [6.991, 10.153, 24.305], [5.517, 6.655, 22.912], [7.869, 9.752, 15.885], [9.706, 5.788, 15.206], [6.468, 2.952, 13.512], [5.74, 5.036, 13.472], [3.448, 2.863, 18.696], [1.213, 1.679, 17.699], [6.76, 2.883, 15.73], [1.377, 4.296, 17.703], [6.347, 3.301, 17.885], [5.809, 5.859, 11.363], [0.736, 8.564, 16.386], [1.989, 3.652, 14.302], [5.495, 1.143, 13.094], [0.803, 9.106, 17.527], [6.758, 7.306, 13.128], [4.234, 6.379, 17.576], [1.674, 8.866, 15.517], [2.102, 8.012, 12.644], [5.13, 5.709, 17.001], [6.334, 2.498, 16.855], [5.856, 1.327, 17.088], [6.97, 9.026, 15.815]]}, "structure_after_r2SCAN": {"cell_angstrom": [10.5, 10.5, 30.0], "elements": "Si O Si O Si O Si Si O O O Si O Si O O O Si O O O O Si O Si O O O O Si O O O O O O Si Si Si Si Si O O O O O Si O O O O O O O O O Si O O O Si Si O O O Si O Si O O Si Si O O Hf Hf O O Hf O Hf O O O O Hf Hf O Hf O Hf O O Hf O O O O O Hf O Hf O O O O Hf O O O O Hf O O Hf O O Hf Hf O O Hf O Hf Hf O Hf O O O Hf O O O Hf O O O O O O Hf Hf O C Y Y O O O O O O Y C Y O O O C O O O C O O", "tags": "0101000011111101111111011001100100101110100001111000001000010100110100101212211221211221122211122111212111112212111122111222121212212212221212221111111111111111111111", "positions_angstrom": [[3.743, 9.258, 7.368], [5.216, 3.85, 10.91], [0.996, 9.025, 6.526], [4.034, 1.403, 10.859], [5.669, 6.847, 7.534], [3.729, 0.395, 7.581], [1.188, 6.043, 6.207], [9.689, 3.949, 5.976], [8.227, 9.477, 12.622], [3.858, 6.816, 11.085], [10.121, 3.816, 14.29], [8.64, 0.35, 9.108], [1.395, 7.296, 10.146], [1.316, 4.033, 10.971], [6.398, 7.084, 8.959], [9.055, 7.004, 13.424], [3.448, 2.673, 13.071], [5.677, 6.631, 14.18], [0.175, 4.504, 9.962], [9.048, 0.493, 10.65], [4.224, 7.307, 14.384], [0.482, 3.114, 12.037], [3.985, 4.706, 6.328], [9.155, 1.516, 13.079], [3.974, 1.252, 12.502], [5.349, 4.508, 5.402], [6.988, 3.467, 7.236], [8.123, 3.778, 12.487], [2.921, 10.52, 12.788], [10.188, 5.199, 8.641], [9.614, 4.097, 7.603], [0.251, 10.075, 12.565], [8.946, 6.193, 8.926], [3.477, 3.138, 6.567], [1.794, 5.348, 11.857], [4.702, 2.614, 8.648], [1.632, 3.652, 17.274], [8.02, 7.861, 12.62], [4.163, 2.861, 10.181], [4.295, 1.884, 7.264], [9.502, 3.128, 12.96], [2.595, 9.152, 6.219], [4.532, 5.652, 7.579], [8.241, 4.316, 5.27], [0.747, 9.041, 8.137], [2.602, 3.469, 10.18], [2.318, 6.844, 11.431], [8.376, 9.113, 8.908], [7.898, 7.405, 10.979], [8.18, 1.117, 6.232], [0.695, 7.567, 5.86], [9.844, 1.242, 8.241], [0.072, 10.287, 6.038], [0.232, 5.026, 5.389], [1.72, 9.814, 10.516], [2.716, 5.594, 5.803], [6.854, 4.629, 6.085], [5.634, 1.477, 6.452], [7.288, 1.22, 8.643], [7.482, 11.008, 15.406], [9.772, 1.103, 6.59], [9.276, 0.149, 12.246], [5.046, 8.304, 7.031], [3.22, 8.6, 8.761], [2.48, 3.477, 15.953], [8.033, 7.532, 9.368], [6.85, 6.189, 6.594], [1.737, 8.687, 9.376], [0.929, 5.877, 7.818], [10.278, 2.436, 5.792], [1.733, 9.68, 12.136], [7.044, 1.832, 7.147], [2.716, 7.445, 16.884], [2.331, 4.007, 22.491], [4.447, 2.357, 18.833], [1.082, 7.499, 24.077], [5.185, 5.754, 24.501], [6.93, 7.798, 18.211], [2.451, 10.79, 20.308], [-0.064, 5.75, 24.504], [1.083, 4.002, 24.077], [8.612, 11.01, 18.797], [7.58, 4.001, 22.491], [10.631, 7.954, 15.778], [3.578, 11.17, 18.739], [8.994, 9.25, 22.973], [6.332, 4.002, 24.078], [6.667, 6.434, 15.398], [2.188, 4.25, 20.423], [-0.062, 9.25, 24.497], [3.745, 9.254, 22.973], [4.859, 11.003, 22.688], [3.573, 5.69, 20.895], [6.691, 6.059, 17.449], [8.583, 3.826, 18.769], [-0.062, 2.252, 24.5], [7.579, 7.505, 22.49], [6.144, 2.235, 19.971], [6.386, 9.29, 20.362], [2.38, 7.602, 14.896], [2.378, 5.755, 24.449], [7.482, 7.633, 20.101], [-0.392, 7.498, 22.688], [1.462, 5.962, 14.544], [1.268, 6.091, 19.85], [8.688, 5.846, 17.184], [7.344, 10.964, 20.409], [8.8, 5.608, 20.8], [-0.39, 4.002, 22.687], [2.329, 11.001, 22.489], [3.878, 7.515, 18.742], [8.995, 5.75, 22.974], [0.556, 11.29, 19.848], [9.412, 7.553, 19.136], [9.848, 2.196, 19.038], [8.859, 9.371, 20.837], [7.629, 2.255, 24.449], [1.081, 11.0, 24.074], [-0.431, 9.462, 19.155], [3.32, 2.361, 20.735], [1.381, 8.967, 19.8], [8.995, 2.252, 22.973], [5.187, 2.252, 24.502], [6.331, 7.503, 24.076], [7.439, 4.02, 20.368], [2.38, 9.252, 24.448], [2.664, 7.484, 20.358], [2.379, 2.254, 24.442], [3.586, 9.246, 20.934], [7.626, 5.753, 24.446], [3.745, 5.753, 22.974], [8.662, 2.236, 20.875], [7.63, 9.252, 24.449], [7.579, 11.004, 22.492], [-0.555, 5.549, 18.922], [4.859, 4.002, 22.689], [2.33, 7.502, 22.49], [5.188, 9.255, 24.5], [6.551, 5.674, 19.603], [-0.394, 11.001, 22.687], [0.359, 3.753, 19.93], [3.747, 2.252, 22.972], [6.333, 11.002, 24.078], [4.858, 7.504, 22.686], [6.565, 10.292, 15.457], [9.735, 5.924, 15.275], [6.149, 3.12, 13.326], [5.447, 5.259, 13.305], [2.817, 3.693, 18.508], [0.594, 2.438, 17.516], [6.304, 3.343, 15.511], [0.718, 5.012, 17.313], [5.818, 3.92, 17.614], [5.73, 5.935, 11.229], [0.616, 9.088, 16.144], [1.914, 3.882, 14.044], [5.465, 1.105, 13.044], [0.19, 9.714, 17.177], [6.442, 7.521, 12.962], [3.754, 7.071, 17.557], [1.612, 9.491, 15.403], [1.995, 8.06, 12.559], [4.586, 6.289, 17.039], [5.809, 3.06, 16.631], [5.245, 1.939, 16.898], [5.668, 9.558, 15.506]]}, "run_times": ["melt and quench of 2 cells with the learned potential PET-MAD, 64 runs (166 atoms): 2,106 to 6,745 s each on 4 vCPUs (AMD EPYC, Intel Xeon).", "r²SCAN relaxation, 125 runs (166 atoms): 161 to 999 s each on 16 vCPUs (AMD EPYC, Intel Xeon).", "HSE06 single point, 4 runs (166 atoms): 435 to 1,223 s each on 16 vCPUs (AMD EPYC, Intel Xeon)."]}